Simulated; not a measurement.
{"formula": "Ba2ZrTiO6", "space_group": "Fm-3m", "property": "relaxed structure and formation energy", "method": {"name": "r²SCAN", "program": "dft", "known_error": "On oxides and halides in our tests, it missed measured formation enthalpies by 0.07 eV per atom and volumes by 1% on average. Its competing phases and elements may have used one too. Put on one zero, their energies agreed within 0.13 meV per atom in nine of ten, but about one magnetic run in fifty ended in another state."}, "notes": ["A learned potential took the relaxation's first steps, and DFT finished it. No distortion of lower symmetry was looked for, except any that an order of spins or orbitals brings, so the crystal may be unstable against one.", "The hull is built from a list of measured and predicted phases of these elements, in the same method. Most of those were relaxed by a learned potential and then loosely by DFT, which in a few left the potential's cell as it was.", "In our tests the cohesive energies of 22 transition metals missed by 0.4 eV per atom on average, and a compound carries its elements' errors in proportion.", "Our list of phases has no other structure of this formula, so none was compared.", "The relaxed crystal is itself among the listed phases, one from the Materials Project.", "The gap in r²SCAN is typically 20 to 30% too narrow, by our tests."], "structure": {"cell": {"a": 8.191}, "sites": [["Ba", "8c", 0.25, 0.25, 0.25], ["Zr", "4a", 0, 0, 0], ["Ti", "4b", 0.5, 0.5, 0.5], ["O", "24e", 0.2573, 0, 0]], "relaxed_in": "r²SCAN", "before_relaxation": {"source": "a calculated one from the Open Quantum Materials Database", "space_group": "Fm-3m", "cell": {"a": 8.212}, "sites": [["Ba", "8c", 0.25, 0.25, 0.25], ["Zr", "4a", 0, 0, 0], ["Ti", "4b", 0.5, 0.5, 0.5], ["O", "24e", 0.2575, 0, 0]]}}, "values": {"formation_energy_eV_per_atom": -3.502, "energy_above_hull_meV_per_atom": 1, "cohesive_energy_eV_per_atom": 6.65, "band_gap_eV": 2.81, "gap_is_direct": true, "least_direct_gap_eV": 2.81, "density_g_per_cm3": 6.16, "volume_Å3_per_atom": 13.74, "magnetic_order": "none", "dimensions_of_bonding": 3, "is_polar": false, "nearest_neighbours_Å": {"Ti–O": 1.99, "Zr–O": 2.11, "Ba–O": 2.9}, "neighbours": {"Ba": "12 O at 2.90 Å [BaO₁₂ cuboctahedron]", "Zr": "6 O at 2.11 Å [ZrO₆ octahedron]", "Ti": "6 O at 1.99 Å [TiO₆ octahedron]", "O": "1 Ti at 1.99 Å, 1 Zr at 2.11 Å (Ti–O–Zr 180°) and 4 Ba at 2.90 Å"}, "shortest_distances_of_other_pairs_Å": {"Ba–Zr": 3.55, "Ba–Ti": 3.55}, "lowest_mixture_of_other_formulas": [{"formula": "BaTiO3", "space_group": "R3m", "share_of_atoms": 0.5, "formation_energy_eV_per_atom": -3.408, "structure_is_from": "the Materials Project"}, {"formula": "BaZrO3", "space_group": "Pm-3m", "share_of_atoms": 0.5, "formation_energy_eV_per_atom": -3.596, "structure_is_from": "the Materials Project"}], "energy_above_that_mixture_meV_per_atom": 1}, "measured": ["Measured on Ba2ZrTiO6 (alloy, Pm-3m): band gap 3.3 eV (diffuse reflectance)."], "notes_on_the_results": {"notes": ["Through its 12 O, Ba shares faces with 6 Ba, 4 Zr and 4 Ti, and corners with 12 Ba. Through its 6 O, Zr shares faces with 8 Ba, and corners with 6 Ti. Through its 6 O, Ti shares faces with 8 Ba, and corners with 6 Zr.", "The formation energy is relative to bcc Ba, ω-Zr (lower in r²SCAN than its usual form), ω-Ti (lower in r²SCAN than its usual form) and O₂ molecules.", "No moments survive from a start with parallel spins.", "The band gap is direct, at Γ."]}, "run_times": {"relaxation_and_ground_state": ["The learned potential PET-MAD, first guess at the structure, which DFT may not use (10 atoms): 13 s on 4 vCPUs (Intel Xeon).", "r²SCAN single point, 2 runs (10 atoms): 6 s (7×7×7 k-mesh) and 7 s (4×4×4 k-mesh, spin-polarised) on 4 vCPUs (AMD EPYC).", "r²SCAN relaxation (10 atoms, 4×4×4 k-mesh, 4 steps): 7 s on 4 vCPUs (AMD EPYC).", "r²SCAN single point with band energies, 2 runs (10 atoms, 4×4×4 k-mesh): 4 s (bands at 2 k-points) and 6 s (bands at 32 k-points) on 4 vCPUs (AMD EPYC).", "Together these used 2.9 vCPU-minutes."]}}